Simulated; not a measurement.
{"title": "A matched pair for the selective deposition of HfO₂: HfI₄, with EtOH as the inhibitor, on Cu(111) and on SiO₂", "precursor": "HfI₄ [hafnium tetraiodide]", "inhibitor": "EtOH [ethanol]", "co-reactant": "H₂O [water]", "series": ["Selective deposition: each precursor, after EtOH [ethanol], on two surfaces. The first is bare Cu(111), and the second is amorphous SiO₂ with 4.1 OH per nm²", "Selective deposition: HfI₄ [hafnium tetraiodide], after each inhibitor, on two surfaces. The first is bare Cu(111), and the second is amorphous SiO₂ with 4.1 OH per nm²"], "method": "Plane-wave PAW DFT, on periodic slabs. Learned potentials quenched any glass and proposed the poses and paths, and r²SCAN+rVV10 refined the lowest, so it gives the structures, bond lengths and charges. The other functionals' energies are single points on those structures, with hybrids only where the slab has a gap. A lower pose or path may exist, and only a few sorts of first reaction were searched. On a layer those were up to three sorts at what is left of the surface, and one attack on the inhibitor.", "known_errors": "Such calculations failed our test of whether they predict a measured selectivity. A kinetic rule, which we fixed beforehand, turned their energies into a call of growth on one surface, on the other, or with no selectivity. It was right for 22 of 50 published cases (44%), where always saying “no selectivity” is right for 25. Of the 25 selective cases it got 6 and had 3 backwards, and it called 9 of the other 25 selective. Where all the functionals agreed it was right for 19 of 38. On 24 further cases it got 11, as does that same guess. This tests the slabs, the energies and that rule together, and says nothing of any one energy's accuracy. The simpler comparisons of rates that are given here weren't tested themselves, and neither they nor the methods' agreement should be read as a forecast of whether or where a film grows. Each surface is one small, ideal patch, which is taken to stay as it is. A rate is that of the most reactive site that was found, however scarce, so a face with few such sites can seem as reactive as one with many. Steps, grain boundaries, dirt, later reactions, the precursor's decomposition in the gas and the growth of nuclei are left out, so a ratio of first steps' rates isn't a film's selectivity. This method's transition states missed our check against measurements: r²SCAN+rVV10 put 18 of 19, mostly of small molecules on silicon and metals, lower against the gas than experiments do, and was off by 0.38 eV on average (76% of their mean size, or 3.7 decades in a rate at 250 °C), and rev-vdW-DF2 by 0.30 eV (59%). A second check judged r²SCAN+rVV10's mean errors by pass marks that we fixed beforehand. Its measurements are mostly of small molecules, and its desorptions mostly of weakly bound ones, near 200 K. The 55 free-energy barriers to desorption from metals were 22% off, mostly too high, which passes, but is no better than guessing one value for all (rev-vdW-DF2 was 30% off, mostly too low, and misses). Without Au and Ag r²SCAN+rVV10's error is 32%, which would miss. The 31 on bare oxides and graphite were 18% off, which passes (rev-vdW-DF2 was 29% off, and misses). The 20 prefactors of desorption were 1.5 decades off, mostly too high, which only just passes, but is no better than guessing one value for all. The 16 free-energy barriers to a first reaction on metals were 26% off, mostly too low, which misses (rev-vdW-DF2 was 26% off, mostly too low, and misses). The 14 free-energy barriers to a layer's decomposition on metals were 51% off, mostly too high, which misses, and is no better than guessing one value for all (rev-vdW-DF2 was 50% off, and misses). The worst was four times too high, in a perfect layer that left its fragments no free site, and 3 more layers gave no value. The 10 chances that a precursor reacts at a collision were 4.2 decades off, too high in 8, which misses, and is no better than guessing one value for all (rev-vdW-DF2 was 4.0 decades off, too high in 8, and misses). About half of those references are our estimates from the dose that saturates a face, whereas the calculation is for its best site. The 12 chances that H₂ or CH₄ reacts at a collision with a metal were 1.6 decades off, too high in 12, which passes (rev-vdW-DF2 was 1.0 decades off, too high in 10, and passes). The 43 full layers' densities were 27% off, which misses. On metals the outcome was right for 42 of 43 molecules that react on heating, and 18 of 27 that leave whole, which misses. Another 5 of its slowest cases hadn't ended. No rate was checked for a precursor of Mo, Ru or Hf, on a native oxide, or for any precursor on a layer. The SiO₂ slab isn't in its lowest form. The values here count from the slab as it was prepared, unless they say otherwise.", "definitions": "Energies are electronic ones, in eV, with no zero-point term. A binding energy, a top and a reaction energy count from the surface and the molecule apart, and are negative where they lie lower. A reaction's top is its highest saddle, or what stands in for one, and its products may lie higher still. Its barrier is that top above the whole molecule's bound state, as it's given. No barrier was searched between that state and the gas or a path's start, so the desorption barrier is taken as the binding's size. A reaction's values are those of the site where its path was followed, and its product may lie lower at another. A table of the fastest reaction's rates takes each method's own fastest at each temperature. But on a layer each reaction's way in from the gas was followed too, and gives the top where it's the harder step. A layer's loss counts from the intact layer, with any co-reactant apart. It's that of one of the better-held molecules, so a weaker one may go sooner, and the last ones later. A method that has no value for it is given r²SCAN+rVV10's in the fates. Those and the uptakes are a freshly dosed layer's, before any co-reactant. A star marks what is bound to the surface, and ·H a molecule or ligand that has taken up a hydrogen.", "rates": {"about": "Rates are by transition-state theory, from each named method's energies on r²SCAN+rVV10's structures, with a value for each temperature. The spread is the range of the methods' logarithms. rev-vdW-DF2 and optB88-vdW are close kin, so their agreement shows little. Gases are ideal, with their translation, rigid rotation, symmetry number and spin. Calculated vibrations are r²SCAN+rVV10's harmonic ones, of the whole molecule and of the surface's light atoms that it engages. A small imaginary one counts as real, and any under 50 cm⁻¹ is raised to that. Vibrations from the clean face are r²SCAN+rVV10's harmonic ones for the same sort of state without the inhibitor, so they leave out any entropy that crowding takes. Estimated vibrations come from a rule of ours, which turns a gas's rigid motions into soft vibrations and is fitted to calculated ones, so their prefactors are only typical ones. On 919 calculated states, most of them outside that fit, it misses the free energy's thermal part by 12% on average (about 13-fold in a rate at 280 °C), and by far more with bulky ligands, so it's shifted to match a like calculated state where there is one. Every site is taken to cover 0.2 nm², to match the calculated one, to ignore its neighbours and to trap each molecule that strikes it while it's empty. Desorption follows from that by detailed balance. “At once” marks a constant over kT/h, about 10¹³ s⁻¹, where this theory fails and no spread is given. A reaction's rate is how fast an unreacted site is converted for good, if that were its only reaction. A product can fall back until its by-product leaves, or until a further step uses it up, which is assumed to take a second. Only the time that a site spends unreacted is counted, so a rate can exceed that step's. A layer's group that leaves as a molecule counts as lost only once it's in the gas. An H atom that splits off an arriving molecule on a metal is assumed not to return. The rate includes the wait for a molecule, so it can't exceed the collisions, and methods that all reach that limit may still differ on the barrier. Tunnelling, other conformers and a weakly bound molecule's free gliding are left out, so the spread isn't the whole error. These are single steps on an ideal face, and not rates of growth.", "celsius": [150, 250, 350], "pressures_Pa": {"precursor": 10, "inhibitor": 100, "co-reactant": 100}}, "surfaces": {"Cu(111)": {"is": "bare Cu(111)", "work_function_eV": {"r²SCAN+rVV10": 4.93}}, "SiO₂": {"is": "amorphous SiO₂ with 4.1 OH per nm²", "note": "This is one patch of 1.5 nm² of one glass, whose sites differ from each other and from other patches'. It has strained small rings, and hollows about 5 Å deep.", "its_form_here": "These are the values of another form of the surface, 0.02 eV below the prepared one in r²SCAN+rVV10, to which it relaxed once a molecule was taken off.", "slab's_band_edges_from_the_vacuum_eV": {"r²SCAN+rVV10": {"highest_filled": -7.92, "lowest_empty": -1.74}, "HSE06-D3(BJ)": {"highest_filled": -8.86, "lowest_empty": -1.55}}}}, "precursor_on_the_clean_surfaces": {"Cu(111)": {"cell": "0.88 nm², 64 atoms before the gas, 4×4 k-points and 510 eV", "whole_molecule": {"held_by": "7 bonds between its Hf and the face's Cu and 8 bonds between its I and the face's Cu", "shortest_distances_Å": {"its Hf to the face's Cu": 2.39, "its I to the face's Cu": 2.74}, "its_most_stretched_bond": "Hf–I, by 10%", "bader_charge_of_the_bound_molecule_e": -0.05, "binding_energy_eV": {"r²SCAN+rVV10": -2.83, "rev-vdW-DF2": -2.14, "optB88-vdW": -2.1, "spread": "0.73 eV (26%)"}, "vibrations": "calculated", "desorption": {"log10_prefactor_per_second_at_250_C": 17.4, "log10_rate_constant_per_second": {"r²SCAN+rVV10": [-15.0, -8.8, -4.6], "rev-vdW-DF2": [-6.8, -2.1, 1.0], "optB88-vdW": [-6.3, -1.8, 1.3], "spread": [8.7, 7.0, 5.9]}}}, "fastest_reaction_by_r²SCAN+rVV10_at_250_C": {"equation": "HfI₄ → HfI₃* + I*", "doubts": ["Some of these results are doubtful; see the notes after them."], "sort": "scission of its Hf–I bond", "lengths_at_its_top_Å": {"Hf–I, parting": 3.89}, "bader_charge_of_the_gas's_atoms_at_its_end_e": 0.03, "reaction_energy_eV": {"r²SCAN+rVV10": -2.74, "rev-vdW-DF2": -2.12, "optB88-vdW": -2.14, "spread": "0.62 eV (23%)"}, "vibrations": "calculated", "log10_prefactor_per_second_at_250_C": 12.3, "notes_on_the_results": {"doubts": ["By r²SCAN+rVV10 at 250 °C its product mostly falls back, so its rate rests on the assumed further step, and would be higher if that is quicker, as when its parts move apart on the metal or one of them desorbs."]}}}, "SiO₂": {"cell": "1.45 nm², 101 atoms before the gas, 1×1 k-points and 540 eV", "whole_molecule": {"held_by": "2 bonds between its Hf and the face's O and 1 hydrogen bond between its I and the face's H", "shortest_distances_Å": {"its Hf to the face's O": 2.27, "its I to the face's H": 2.64}, "its_most_stretched_bond": "Hf–I, by 6%", "bader_charge_of_the_bound_molecule_e": -0.02, "binding_energy_eV": {"r²SCAN+rVV10": -1.35, "rev-vdW-DF2": -1.09, "optB88-vdW": -1.35, "HSE06-D3(BJ)": -1.64, "ωB97M-V": -1.52, "spread": "0.55 eV (41%)"}, "vibrations": "calculated", "desorption": {"log10_prefactor_per_second_at_250_C": 18.6, "log10_rate_constant_per_second": {"r²SCAN+rVV10": [3.4, 6.3, 8.3], "rev-vdW-DF2": [6.5, 8.8, 10.4], "optB88-vdW": [3.4, 6.3, 8.3], "HSE06-D3(BJ)": [0.0, 3.5, 5.9], "ωB97M-V": [1.4, 4.7, 6.9], "spread": [6.5, 5.3, 4.5]}}}, "fastest_reaction_by_r²SCAN+rVV10_at_250_C": {"equation": "O–H* + HfI₄ → O–HfI₃* + HI", "sort": "exchange of its I with the face's O–H", "lengths_at_its_top_Å": {"O–H, parting": 1.35, "H–I, forming": 1.8, "Hf–O, forming": 2.02}, "reaction_energy_with_the_by_product_in_the_gas_eV": {"r²SCAN+rVV10": -0.58, "rev-vdW-DF2": -0.41, "optB88-vdW": -0.64, "HSE06-D3(BJ)": -0.67, "ωB97M-V": -0.8, "spread": "0.39 eV (67%)"}, "the_same_with_the_product_settled_to_a_lower_form_which_the_rates_do_not_use_eV": {"r²SCAN+rVV10": -0.7, "rev-vdW-DF2": -0.58, "optB88-vdW": -0.75, "HSE06-D3(BJ)": -0.79, "ωB97M-V": -0.87, "spread": "0.29 eV (41%)"}, "desorption_barrier_of_the_by_product_eV": {"r²SCAN+rVV10": 0.32, "rev-vdW-DF2": 0.29, "optB88-vdW": 0.37, "HSE06-D3(BJ)": 0.41, "ωB97M-V": 0.3, "spread": "0.12 eV (38%)"}, "vibrations": "calculated", "log10_prefactor_per_second_at_250_C": 13.8}}}, "inhibitor_on_the_clean_surfaces": {"Cu(111)": {"cell": "0.88 nm², 64 atoms before the gas, 4×4 k-points and 540 eV", "whole_molecule": {"held_by": "1 bond between its O and the face's Cu", "shortest_distances_Å": {"its O to the face's Cu": 2.19}, "bader_charge_of_the_bound_molecule_e": 0.0, "binding_energy_eV": {"r²SCAN+rVV10": -0.65, "rev-vdW-DF2": -0.46, "optB88-vdW": -0.53, "spread": "0.19 eV (29%)"}, "vibrations": "calculated", "desorption": {"log10_prefactor_per_second_at_250_C": 15.9, "log10_rate_constant_per_second": {"r²SCAN+rVV10": [9.3, 10.6, 11.4], "rev-vdW-DF2": [11.5, 12.3, 12.9], "optB88-vdW": [10.6, 11.7, 12.3], "spread": [2.2, 1.7, 1.5]}}}, "fastest_reaction_by_r²SCAN+rVV10_at_250_C": {"equation": "EtOH → OEt* + H*, by O–H scission", "doubts": ["Some of these results are doubtful; see the notes after them."], "sort": "scission of its O–H bond", "lengths_at_its_top_Å": {"O–H, parting": 1.39}, "bader_charge_of_the_gas's_atoms_at_its_end_e": -0.89, "vibrations": "calculated", "log10_prefactor_per_second_at_250_C": 12.9, "notes_on_the_results": {"doubts": ["By r²SCAN+rVV10 at 250 °C its H could return within a second, so its rate holds only if that H is carried off.", "Its reaction energy is that of a lower form of the product, to which no way was calculated."]}}, "other_reactions": [{"equation": "EtOH → C₂H₅O* + H*, by C–H scission", "doubts": ["Some of these results are doubtful; see the notes after them."], "notes_on_the_results": {"doubts": ["Its reaction energy is that of a lower form of the product, to which no way was calculated."]}}]}, "SiO₂": {"cell": "1.45 nm², 101 atoms before the gas, 1×1 k-points and 540 eV", "whole_molecule": {"held_by": "1 hydrogen bond between its O and the face's H and 1 hydrogen bond between its H and the face's O", "shortest_distances_Å": {"its O to the face's H": 1.59, "its H to the face's O": 1.91}, "bader_charge_of_the_bound_molecule_e": 0.04, "binding_energy_eV": {"r²SCAN+rVV10": -1.0, "rev-vdW-DF2": -0.98, "optB88-vdW": -1.11, "HSE06-D3(BJ)": -1.01, "ωB97M-V": -0.96, "spread": "0.15 eV (15%)"}, "vibrations": "calculated", "desorption": {"log10_prefactor_per_second_at_250_C": 17.0, "log10_rate_constant_per_second": {"r²SCAN+rVV10": [6.3, 8.3, 9.7], "rev-vdW-DF2": [6.5, 8.5, 9.9], "optB88-vdW": [5.0, 7.3, 8.8], "HSE06-D3(BJ)": [6.1, 8.2, 9.6], "ωB97M-V": [6.7, 8.7, 10.0], "spread": [1.7, 1.4, 1.2]}}}, "fastest_reaction_by_r²SCAN+rVV10_at_250_C": {"equation": "OH* + EtOH → OEt* + H₂O", "doubts": ["Some of these results are doubtful; see the notes after them."], "sort": "condensation of its O–H with the face's O–H group", "lengths_at_its_top_Å": {"O–H, parting": 1.16, "Si–O, forming": 1.79, "H–O, forming": 1.18}, "reaction_energy_with_the_by_product_in_the_gas_eV": {"r²SCAN+rVV10": -0.16, "rev-vdW-DF2": -0.16, "optB88-vdW": -0.21, "HSE06-D3(BJ)": -0.16, "ωB97M-V": -0.19, "spread": "0.05 eV (31%)"}, "desorption_barrier_of_the_by_product_eV": "The products lie under 0.1 eV higher apart than where the path ended, which may be a strained state.", "vibrations": "calculated", "log10_prefactor_per_second_at_250_C": 11.5, "notes_on_the_results": {"doubts": ["A stretch of its way has no located saddle, and a higher one may lie there.", "One of its bonds parts where no saddle was located, so its saddle is that of another stage."]}}, "other_reactions": [{"equation": "EtOH → OEt* + H*, by O–H scission, opening one of the face's Si–O bonds", "notes_on_the_results": {"doubts": ["At 250 °C its product mostly falls back.", "A path with a saddle 0.37 eV lower was passed over, for its poorer product or its other stages."]}}]}}, "inhibitor_layers": {"Cu(111)": {"form": "a layer of C₂H₅O from EtOH, held by O–Cu bonds (EtOH → C₂H₅O* + ½ H₂)", "molecules_in_the_cell": 7, "molecules_per_nm2": 4.7, "height_Å": 4.3, "bonds_to_the_face": {"O–Cu": {"for_each_molecule": 3.0, "mean_Å": 2.03}}, "share_of_the_face_hidden_from_above": 0.85, "widest_opening_from_above_Å": 1.5, "widest_opening_with_one_missing_Å": 2.9, "energy_of_adding_the_first_eV": {"r²SCAN+rVV10": -0.61, "rev-vdW-DF2": -0.32, "optB88-vdW": -0.41, "spread": "0.29 eV (48%)"}, "loss_by_heat": {"equation": "C₂H₅O* → C₂H₄O + H*", "reaction_energy_with_the_by_product_in_the_gas_eV": {"r²SCAN+rVV10": 1.18, "rev-vdW-DF2": 0.93, "optB88-vdW": 1.08, "spread": "0.25 eV (21%)"}, "vibrations": "calculated", "log10_rate_per_molecule_per_second": {"r²SCAN+rVV10": [2.8, 4.9, 6.3], "rev-vdW-DF2": [3.7, 5.6, 6.9], "optB88-vdW": [3.3, 5.3, 6.6], "spread": [0.9, 0.7, 0.6]}}, "loss_by_H₂O": {"equation": "C₂H₅O* + H₂O → EtOH + OH*", "doubts": ["Some of these results are doubtful; see the notes after them."], "reaction_energy_with_the_by_product_in_the_gas_eV": {"r²SCAN+rVV10": 0.48, "rev-vdW-DF2": 0.4, "optB88-vdW": 0.47, "spread": "0.08 eV (17%)"}, "vibrations": "calculated", "log10_rate_per_molecule_per_second": {"r²SCAN+rVV10": [1.3, 2.4, 2.9], "rev-vdW-DF2": [2.3, 3.0, 3.1], "optB88-vdW": [1.5, 2.5, 3.1], "spread": [1.0, 0.6, 0.2]}, "notes_on_the_results": {"doubts": ["This is of H₂O's binding. The face has rearranged under the bound molecule, in that 2 of its Cu–O bonds parted. The binding includes that, and no barrier to it was searched for."]}}}, "SiO₂": {"form": "a layer of C₂H₅O from EtOH, held by O–Si bonds, in place of some of the face's OH (EtOH + OH* → C₂H₅O* + H₂O)", "molecules_in_the_cell": 5, "molecules_per_nm2": 3.4, "height_Å": 2.1, "bonds_to_the_face": {"O–Si": {"for_each_molecule": 1.0, "mean_Å": 1.61}}, "hydrogen_bonds": {"the face's O–H to its O": {"for_each_molecule": 0.2, "mean_Å": 2.04}}, "share_of_the_face_hidden_from_above": 0.62, "widest_opening_from_above_Å": 4.2, "widest_opening_with_one_missing_Å": 4.8, "face's_protons_left_in_the_cell": {"O–H": 1}, "energy_of_adding_the_first_eV": {"r²SCAN+rVV10": -0.2, "rev-vdW-DF2": -0.21, "optB88-vdW": -0.29, "HSE06-D3(BJ)": -0.23, "ωB97M-V": -0.24, "spread": "0.09 eV (45%)"}, "loss_by_heat": {"equation": "C₂H₅O* + H* → EtOH", "doubts": ["Some of these results are doubtful; see the notes after them."], "reaction_energy_with_the_by_product_in_the_gas_eV": {"r²SCAN+rVV10": 2.22, "rev-vdW-DF2": 2.04, "optB88-vdW": 2.22, "HSE06-D3(BJ)": 2.13, "ωB97M-V": 2.23, "spread": "0.19 eV (9%)"}, "vibrations": "calculated", "log10_rate_per_molecule_per_second": {"r²SCAN+rVV10": [-8.2, -3.4, -0.4], "rev-vdW-DF2": [-6.0, -1.8, 0.8], "optB88-vdW": [-8.2, -3.4, -0.2], "HSE06-D3(BJ)": [-7.1, -2.7, 0.0], "ωB97M-V": [-8.3, -3.6, -0.7], "spread": [2.3, 1.8, 1.5]}, "notes_on_the_results": {"doubts": ["Another proposed path, which might be lower, came to nothing in DFT.", "The step C₂H₅O* + H* → EtOH uses up a cell's 1 remaining acidic H, so by itself it can take at most 1 of its 5 molecules, and only thins the layer."]}}, "loss_by_H₂O": {"equation": "C₂H₅O* + H₂O → EtOH + OH*", "doubts": ["Some of these results are doubtful; see the notes after them."], "reaction_energy_with_the_by_product_in_the_gas_eV": {"r²SCAN+rVV10": 0.12, "rev-vdW-DF2": 0.15, "optB88-vdW": 0.23, "HSE06-D3(BJ)": 0.16, "ωB97M-V": 0.18, "spread": "0.11 eV (92%)"}, "vibrations": "calculated", "log10_rate_per_molecule_per_second": {"r²SCAN+rVV10": [-9.5, -7.3, -5.9], "rev-vdW-DF2": [-9.6, -7.4, -5.9], "optB88-vdW": [-9.4, -7.3, -5.8], "HSE06-D3(BJ)": [-11.0, -8.6, -6.9], "ωB97M-V": [-10.9, -8.4, -6.8], "spread": [1.6, 1.3, 1.1]}, "notes_on_the_results": {"doubts": ["Another proposed path, which might be lower, came to nothing in DFT."]}}, "notes_on_the_results": {"doubts": ["By r²SCAN+rVV10 this form wouldn't be taken up in 100 s at 100 Pa and then stay for a second, between 100 and 300 °C, so the layer may not form."]}}}, "precursor_on_a_full_layer": {"Cu(111)": {"note": "These take the layer as given, though r²SCAN+rVV10 doesn't show it to stay at 150 or 250 or 350 °C.", "cell": "1.48 nm², with 164 atoms in the slab and its layer, 2×2 k-points and a cutoff of 540 eV", "not_searched": ["No further reaction was searched, since in the learned potential the precursor reacts freely with the face itself."], "whole_molecule": {"held_by": "no bond or hydrogen bond, going by distances", "shortest_distances_Å": {"its I to an inhibitor's H": 3.18}, "height_of_its_Hf_above_the_undisturbed_layer's_highest_heavy_atom_Å": 3.8, "bader_charge_of_the_bound_molecule_e": -0.02, "binding_energy_eV": {"r²SCAN+rVV10": -0.46, "rev-vdW-DF2": -0.42, "optB88-vdW": -0.62, "spread": "0.20 eV (43%)"}, "vibrations": "estimated", "desorption": {"log10_rate_constant_per_second": {"r²SCAN+rVV10": ["at once", "at once", "at once"], "rev-vdW-DF2": ["at once", "at once", "at once"], "optB88-vdW": [11.7, 12.9, "at once"]}}}}, "SiO₂": "It wasn't calculated, since this layer isn't shown to stay at any of these temperatures, by any of the methods."}, "precursor_on_a_layer_with_one_molecule_missing": {"Cu(111)": {"note": "These take the layer as given, though r²SCAN+rVV10 doesn't show it to stay at 150 or 250 or 350 °C.", "cell": "1.48 nm², with 156 atoms in the slab and its layer, 2×2 k-points and a cutoff of 540 eV", "doubts": ["Some of these results are doubtful; see the notes after them."], "whole_molecule": {"held_by": "bonding of its Hf to an inhibitor's O, bonding of its I to the face's Cu and bonding of its Hf to the face's Cu", "shortest_distances_Å": {"its Hf to the face's Cu": 2.84, "its I to the face's Cu": 2.6, "its Hf to an inhibitor's O": 1.87}, "height_of_its_Hf_above_the_undisturbed_layer's_highest_heavy_atom_Å": -0.7, "bader_charge_of_the_bound_molecule_e": 0.24, "binding_energy_eV": {"r²SCAN+rVV10": -3.66, "rev-vdW-DF2": -3.12, "optB88-vdW": -3.22, "spread": "0.54 eV (15%)"}, "vibrations": "estimated", "desorption": {"log10_prefactor_per_second_at_250_C": 18.2, "log10_rate_constant_per_second": {"r²SCAN+rVV10": [-24.7, -16.5, -10.9], "rev-vdW-DF2": [-18.2, -11.2, -6.5], "optB88-vdW": [-19.4, -12.2, -7.3], "spread": [6.5, 5.3, 4.4]}}}, "reactions": "No further reaction was searched, since in the learned potential the precursor reacts freely with the face itself. The products of scission of its Hf–I bond didn't keep their bonds as DFT relaxed them.", "notes_on_the_results": {"doubts": ["The search moved inhibitors by up to 2.2 Å across the face, and the energies include that. No barrier to those moves was calculated, so the layer may block more than this shows."]}}, "SiO₂": "It wasn't calculated, since this layer isn't shown to stay at any of these temperatures, by any of the methods."}, "comparison": {"about": "These are calculated steps on ideal slabs, and no forecast of whether or where a film grows, even where the methods agree. A rule that we built on such steps called 22 of 50 published cases of selective deposition rightly (44%), where always saying “no selectivity” gets 25. What follows comes from the same states as the rates above. The precursor's uptake is how often an empty site gains it for at least a second. Where the bound molecule stays that long, every collision is assumed to count, less any that a calculated saddle before that state turns back. Otherwise it's the collisions times the chance of its likeliest reaction that leaves its central atom there. It has a range where a product can fall back or carry that atom off, or where the whole molecule, if it ignored its neighbours, would fill most sites but leaves within a second, as the further step that uses that state up takes a second or no time. Where r²SCAN+rVV10 has a by-product leave within that second, its calculated exit is the further step, and gives no range. By our own criterion the inhibitor stays where a lone molecule takes the layer's form within 100 s at 100 Pa, and then can't return to the gas within a second. A form that loses an H to a metal, or an acidic one to a bare metallic nitride's N or a metal's adsorbed O (whose hop to the metal is assumed), stays instead unless it's over 0.2 eV uphill in free energy, with that H adsorbed or gone as H₂ at 0.1 Pa, and always where we lack the H's energy. The layer is then taken to be complete, unless heat removes one of its molecules, or takes one over the top of a scission on a metal (other than a β hydrogen's), within a second, which may only thin it, and the precursor then has no rate. Nor has it where a form that wouldn't last crosses such a top, or loses one of two fragments other than H, sooner than it returns to the gas. Otherwise, where no form stays the surface is taken to be clean, though a few molecules may still break there, and where only another form does, whose layer wasn't calculated, the precursor has no rate. A layer is full by our own cut-off on what a further molecule gains, and a missing molecule's site is as it was before the inhibitor came. Further bonds, cross-links and reactions of a molecule's leftover ligands are left out, and only a few sorts of loss were searched. A form that has given off a by-product is assumed not to return, though on a hydroxylated oxide it might, by taking a neighbouring OH's proton.", "the_inhibitor's_fate": {"Cu(111)": {"r²SCAN+rVV10": ["reacts too slowly to stay", "thins or decomposes", "thins or decomposes"], "rev-vdW-DF2": ["reacts too slowly to stay", "doesn't stay", "doesn't stay"], "optB88-vdW": ["reacts too slowly to stay", "reacts too slowly to stay", "doesn't stay"]}, "SiO₂": {"r²SCAN+rVV10": ["reacts too slowly to stay", "reacts too slowly to stay", "reacts too slowly to stay"], "rev-vdW-DF2": ["reacts too slowly to stay", "reacts too slowly to stay", "reacts too slowly to stay"], "optB88-vdW": ["reacts too slowly to stay", "reacts too slowly to stay", "reacts too slowly to stay"], "HSE06-D3(BJ)": ["reacts too slowly to stay", "reacts too slowly to stay", "reacts too slowly to stay"], "ωB97M-V": ["reacts too slowly to stay", "reacts too slowly to stay", "reacts too slowly to stay"]}}, "log10_of_the_precursor's_uptake_on_Cu(111)_over_that_on_SiO₂": {"without the inhibitor": {"r²SCAN+rVV10": [0.0, 0.0, 0.0], "rev-vdW-DF2": [0.0, 0.0, -0.8], "optB88-vdW": [0.0, 0.0, -0.8], "spread": [0.0, 0.0, 0.8]}}, "at_250_C": {"the inhibitor": "By r²SCAN+rVV10, on Cu(111) the inhibitor thins or decomposes, and on SiO₂ it reacts too slowly to stay. On Cu(111) the layer's form lasts only if the H that it loses is carried off. On Cu(111) heat removes a better-held molecule of the layer in about 10^-5 s (C₂H₅O* → C₂H₄O + H*, +1.2 eV). What that leaves can differ from the calculated gap. On Cu(111) H₂O removes a better-held molecule of the layer in about 10^-2 s (C₂H₅O* + H₂O → EtOH + OH*, +0.5 eV). What that leaves can differ from the calculated gap. On SiO₂ the inhibitor would react in about 10^2.5 s, so a longer dose or a slightly lower barrier would leave some of it. By rev-vdW-DF2, on Cu(111) it doesn't stay. By optB88-vdW, on Cu(111) it reacts too slowly to stay.", "without the inhibitor": "By r²SCAN+rVV10, on Cu(111) the precursor binds by 2.8 eV and stays, and is assumed to be taken up at every collision, which is an upper limit, as any barrier on its way in is left out. On SiO₂ the precursor is taken up by reacting (O–H* + HfI₄ → O–HfI₃* + HI), at about 10^4 s⁻¹. Its calculated uptake is within tenfold on the two by all 3 methods. It's over 1 s⁻¹ on both by all 3 methods."}}, "run_times": {"about": "Measured hours of all the calculations that this pair draws on, most of which other records share. A card is a GPU.", "programs": ["dft", "dft", "PET-MAD-S 1.6.0", "dft-python", "simple-dftd3 1.7"], "r²SCAN+rVV10": {"core_hours": 893.33}, "rev-vdW-DF2": {"core_hours": 138.18}, "optB88-vdW": {"core_hours": 161.36}, "HSE06-D3(BJ)": {"core_hours": 1.16, "card_hours": 0.14}, "ωB97M-V": {"core_hours": 7.64, "card_hours": 0.25}, "searches, and other runs": {"core_hours": 716.01, "card_hours": 0.22}}}